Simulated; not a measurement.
{"formula": "Y2Ir4GaGe3", "space_group": "P-4m2", "property": "Bader charges", "method": {"name": "r²SCAN, with Bader's analysis of the density", "program": "our DFT code", "known_error": "In our tests on over 100 crystals, our DFT code's and VASP's mean charges of an element differed by 0.01 e in the median, and by about 0.3 e at most, in perchlorates, where our DFT code's match a calculation with all the electrons."}, "notes": ["Sites are numbered by element in the order of the structure's list, and are given only where an element's atoms differ by 0.05 e or more.", "A Bader charge is not an oxidation state: in a salt it's usually smaller, and in an alloy it also counts how the atoms share the space.", "Our own script averages the atoms' charges, and gives any maximum of the density on a bond between two like atoms of a non-metal or metalloid to those atoms.", "Electrons between the atoms, as in an electride, count as an atom's unless the density has a maximum there.", "The values leave out spin–orbit coupling."], "values": {"mean_charges_e": {"Y": 1.84, "Ir": -1.26, "Ga": 0.51, "Ge": 0.27}, "charges_of_unlike_sites_e": {"Ir1": -0.93, "Ir2": -0.94, "Ir3": -1.57}, "mean_basin_volumes_Å3": {"Y": 15.0, "Ir": 22.6, "Ga": 13.0, "Ge": 14.5}}, "structure": {"cell": {"a": 4.162, "c": 10.229}, "sites": [["Y", "2g", 0, 0.5, 0.25], ["Ir", "1a", 0, 0, 0], ["Ir", "1b", 0.5, 0.5, 0], ["Ir", "2g", 0, 0.5, 0.6342], ["Ga", "1c", 0.5, 0.5, 0.5], ["Ge", "1d", 0, 0, 0.5], ["Ge", "2g", 0, 0.5, 0.8687]], "relaxed_in": "r²SCAN", "starting_structure": "a calculated one from the Alexandria database"}, "ground_state": {"method": "r²SCAN", "program": "our DFT code", "energy_above_hull_meV_per_atom": 29, "magnetic_order": "none"}, "run_times": {"this_property": ["Our DFT code, r²SCAN single point with Bader charges (10 atoms, 486 k-points): 53 s on 4 vCPUs (AMD EPYC)."]}}